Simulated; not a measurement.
{"formula": "ZrSe3", "space_group": "P2_1/m", "property": "the gap, split-off energies, and Rashba and valley splittings of an insulator", "method": {"name": "a study of the band edges with spin–orbit coupling, starting from the crystal as relaxed in r²SCAN+rVV10", "program": "dft", "settings": {"functional": "r2SCAN"}, "run_in": "r²SCAN with spin–orbit coupling", "as_run": ["The DFT code calculated the crystal again in r²SCAN with spin–orbit coupling, self-consistently and with no atom moved."], "in_general": "The DFT code finds the band edges self-consistently with spin–orbit coupling, on the ground state's structure. A Rashba or other linear coefficient is half the slope at which the spins' branches part, from where time reversal joins them. In r²SCAN, split-off energies lie typically 5% under the measurements in Carrier and Wei (arXiv:cond-mat/0403409). One giant Rashba splitting matches Sakano's photoemission (arXiv:1205.3005). The gaps are too narrow. The DFT code gives the levels and spins. Our own scripts take their differences and slopes, and take the crystal field out of a split-off energy by Hopfield's model."}, "notes": ["The DFT code calculated the crystal again in r²SCAN with spin–orbit coupling, self-consistently and with no atom moved.", "The crystal has an inversion, which with time reversal keeps every level twofold, so no band's spins are split."], "structure": {"cell": {"a": 5.438, "b": 3.762, "c": 9.494, "beta": 97.56}, "sites": [["Zr", "2e", 0.2144, 0.25, 0.3435], ["Se", "2e", 0.0446, 0.25, 0.8267], ["Se", "2e", 0.6141, 0.25, 0.8326], ["Se", "2e", 0.737, 0.25, 0.4456]], "relaxed_in": "r²SCAN+rVV10", "starting_structure": "a measured one from the Crystallography Open Database"}, "values": {"band_gap_with_spin–orbit_coupling_in_r²SCAN_in_eV": 0.56, "split-off_energy_of_the_valence_edge_in_r²SCAN_in_eV": null, "spin_splitting_at_the_valence_edge_in_r²SCAN_in_meV": 0, "linear_coefficient_of_the_valence_edge's_spin_splitting_in_r²SCAN_in_eV_Å": 0, "share_of_Rashba's_pattern_in_the_valence_edge's_spins_in_r²SCAN_in_%": 0, "share_of_the_valence_edge's_spins_on_one_axis_in_r²SCAN_in_%": null, "overall_share_of_the_valence_edge's_spins_on_one_axis_in_r²SCAN_in_%": null, "split-off_energy_of_the_conduction_edge_in_r²SCAN_in_eV": null, "spin_splitting_at_the_conduction_edge_in_r²SCAN_in_meV": 0, "linear_coefficient_of_the_conduction_edge's_spin_splitting_in_r²SCAN_in_eV_Å": 0, "share_of_Rashba's_pattern_in_the_conduction_edge's_spins_in_r²SCAN_in_%": 0, "share_of_the_conduction_edge's_spins_on_one_axis_in_r²SCAN_in_%": null, "overall_share_of_the_conduction_edge's_spins_on_one_axis_in_r²SCAN_in_%": null, "valley_splitting_of_the_valence_edge_in_r²SCAN_in_meV": 0}, "notes_on_the_results": {"notes": ["Band gap with the coupling: 0.56 eV, indirect, from Γ to the zone-boundary point k = (0.5, 0, 0), against 0.62 eV without it. Here k is in the reciprocal axes of the conventional cell.", "Without the coupling, neither edge is a threefold level that lies clear of the other bands, so no split-off energy is given."]}, "run_times": {"this_calculation": ["r²SCAN single point, 2 runs (8 atoms): 15 s (48 k-points) and 20 s (210 k-points) on 4 vCPUs (Intel Xeon).", "r²SCAN single point with band energies (8 atoms, 120 k-points, bands at 191 k-points): 21 s on 16 vCPUs (Intel Xeon).", "r²SCAN single point with band energies, 3 runs (8 atoms, 120 k-points): from 11 s (bands at 11 k-points) to 17 s (bands at 29 k-points) on 4 vCPUs (Intel Xeon), summing to 42 s.", "r²SCAN+SOC single point with band energies (8 atoms, 80 k-points, with a search for the band edges over many further k-points): 22 s on 16 vCPUs (Intel Xeon).", "Together these used 17 vCPU-minutes."]}}